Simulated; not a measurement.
{"formula": "Er3FeSi3", "space_group": "C2/m", "property": "surface energy and work function", "of": {"face": "(0 0 1)", "terminations": ["Er, with Si at 0.12 Å beneath it as cut", "ErSi, with ErSi at 1.94 Å beneath it as cut"]}, "method": {"name": "r²SCAN on a slab", "program": "our DFT code", "known_error": "In our r²SCAN tests on four faces of Fe and Ni, work functions were 0.25 to 1.0 eV too low, and Fe's mean surface energy matched measurement; other magnets' are untested."}, "notes": ["The slab was started in the crystal's magnetic order, and no other was tried at the face.", "The surface stress is rough: in our test on one face of a metal, it went from 0.8 to 1.9 N/m with the mesh and the thickness.", "The moments are sizes, for each element's outermost atoms, however deep those lie. Each is within a sphere whose radius is about 0.4 of its atom's shortest bond, so a change in that bond at the face changes the value by that alone.", "The cut breaks 18.6 Er–Si (2.90 to 2.99 Å), 13.9 Er–Er (3.46 to 3.60 Å) and 4.6 Si–Si (2.49 Å) bonds per nm², for the two new faces together.", "The slab's two sides differ, so its energy and stress are their means, and any pair of numbers is in the order of the terminations.", "The slab is bare and stoichiometric. A learned potential (PET-OMat) chose its cut and starting positions, from which r²SCAN relaxed it, with its middle held. A reconstruction may have been missed, and no other thickness was tried.", "The remaining notes are on the crystal's structure and ground state.", "Er is calculated as trivalent, with its 4f electrons held in the core, so their moment and levels are left out. Its PAW file is pslibrary's, regenerated with an added f projector that was set by agreement with VASP.", "r²SCAN puts the magnetic metals Cr, Fe and Co too low in energy beside many of their compounds, so one that has been made can seem unstable, most of all where that element is among its competing phases.", "r²SCAN can give a metal moments that are too large, or that the real one lacks, and can choose the wrong order."], "caution": "The crystal's structure or ground state is in some doubt; see the notes after the results.", "structure": {"cell": {"a": 10.381, "b": 4.15, "c": 13.434, "beta": 110.8}, "sites": [["Er", "4i", 0.0256, 0, 0.3785], ["Er", "4i", 0.1016, 0, 0.9209], ["Er", "4i", 0.2476, 0, 0.2276], ["Fe", "4i", 0.2548, 0, 0.59], ["Si", "4i", 0.3615, 0, 0.4567], ["Si", "4i", 0.3861, 0, 0.9247], ["Si", "4i", 0.4505, 0, 0.7627]], "relaxed_in": "r²SCAN", "starting_structure": "a calculated one from the Materials Project", "slab": {"atoms": 28, "thickness_A": 12.6, "surface_cell": {"a": 5.59, "b": 8.11, "gamma": 108.1}}}, "values": {"mean_surface_energy_J_per_m2": 1.34, "work_function_eV": [3.09, 3.12], "mean_tensile_surface_stress_averaged_over_directions_N_per_m": 1.8, "outer_atoms_move_out_from_slab_middle_A": [{"Er": -0.02}, {"Si": 0.05, "Er": 0.01}], "moment_within_spheres_of_topmost_atoms_μB": [{"Fe": 2.39}, {"Fe": 2.25}], "their_moment_within_spheres_in_the_crystal_μB": [{"Fe": 2.27}, {"Fe": 2.27}]}, "ground_state": {"method": "r²SCAN", "program": "our DFT code", "energy_above_hull_meV_per_atom": 3, "magnetic_order_without_4f_moments": "antiferromagnetic"}, "notes_on_the_results": {"notes": ["The remaining notes are on the crystal's structure and ground state.", "In its magnetic order, a distortion shifts atoms by up to 0.02 Å, which is averaged out in the structure that is given."]}, "run_times": {"this_property": ["The learned potential PET-OMat, first guess at the structure, which DFT may not use (28 atoms): 12 s on 4 vCPUs (Intel Xeon).", "The learned potential PET-OMat, screening and relaxations of candidate slabs, 5 runs: from 9 s (at most 96 atoms) to 3.5 min (at most 96 atoms, 11 faces) on 16 vCPUs (AMD EPYC), summing to 8.9 min.", "Our DFT code, r²SCAN relaxation in a fixed cell, 3 runs (spin-polarised, cell with vacuum): from 2.8 min (28 atoms, 35 k-points, 5 steps) to 13 min (140 atoms, 6 k-points, 6 steps) on 16 vCPUs (AMD EPYC), summing to 19 min.", "Our DFT code, r²SCAN single point, 6 runs (spin-polarised): from 2.6 min (28 atoms, 70 k-points, cell with vacuum) to 20 min (140 atoms, 12 k-points, cell with vacuum) on 16 vCPUs (AMD EPYC), summing to 47 min.", "Together these used 20 vCPU-hours.", "These runs were for 3 cuts of its faces together."]}}